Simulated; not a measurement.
{"formula": "SrAuIn3", "space_group": "I4mm", "property": "electron–phonon coupling and superconductivity", "method": {"name": "Harmonic phonons and their coupling to the electrons by linear response in r²SCAN, without spin–orbit coupling, and then the isotropic Eliashberg equations, with an assumed μ* of 0.13, the conventional value (arXiv:cond-mat/9604124), which we take at the phonons' root mean square energy", "program": "dft", "known_error": "In our tests on 39 superconductors it gave 0.3 to 5.5 times the measured transition temperature, and typically 1.3 times, on 20 its λ was typically 1.5 times the value inferred from experiment, and a few metals that hardly superconduct, or don't, got transitions of up to 12 K."}, "notes": ["The mesh of phonons stands for a supercell 12 Å wide. The electrons' smearing of 0.4 eV, with which the phonons were calculated, can hide a weak charge-density wave. For the sums over the Fermi surface, the phonons and their coupling were interpolated onto a much denser mesh.", "Spin–orbit coupling is left out, which may matter with Au.", "Our own script gets the gap at 0 K, which is Δ and not 2Δ, from the isotropic transition by Mitrović's fit, the coherence length from that gap, and the penetration depth from λ and the plasma energy, as means over directions for a crystal without defects."], "caution": "Some of these results are doubtful; see the notes after them.", "values": {"electron_phonon_coupling_lambda": 0.44, "lambda_by_the_element_that_moves": {"Sr": 0.07, "Au": 0.11, "In": 0.25}, "three_lowest_branches_share_of_lambda_percent": 39, "most_strongly_coupled_share_of_the_zone_that_gives_half_of_lambda_percent": 41, "superconducting_temperature_K": 0.29, "superconducting_temperature_at_other_mu_star_K": {"0.10": 0.58, "0.16": 0.12}, "superconducting_temperature_anisotropic_K": 0.3, "superconducting_temperature_by_mcmillans_formula_K": 0.35, "superconducting_temperature_by_allen_and_dynes_formula_K": 0.35, "superconducting_gap_meV": 0.044, "london_penetration_depth_nm": 42, "coherence_length_nm": 3100, "sommerfeld_coefficient_with_phonon_enhancement_mJ_per_K2_per_mol_of_formula_units": 6.4, "states_of_both_spins_at_fermi_level_per_eV_per_atom": 0.38, "plasma_energy_eV": 5.7, "root_mean_square_fermi_speed_1e6_m_per_s": 0.93, "coupling_weighted_logarithmic_mean_phonon_energy_meV": 8.0, "coupling_weighted_root_mean_square_phonon_energy_meV": 10, "lambda_times_mean_square_phonon_energy_meV2": 47, "phonon_energy_below_which_half_of_lambda_lies_meV": 8.6, "highest_phonon_energy_meV": 22}, "structure": {"cell": {"a": 4.619, "c": 12.396}, "sites": [["Sr", "2a", 0, 0, 0], ["Au", "2a", 0, 0, 0.3964], ["In", "2a", 0, 0, 0.6135], ["In", "4b", 0, 0.5, 0.2652]], "relaxed_in": "r²SCAN", "starting_structure": "a calculated one from the Materials Project"}, "ground_state": {"method": "r²SCAN", "program": "dft", "energy_above_hull_meV_per_atom": 0, "magnetic_order": "none"}, "notes_on_the_results": {"notes": ["The anisotropic transition temperature is from equations that let the gap vary over the Fermi surface, and follow the density of states away from the Fermi level. At a quarter of that temperature, the middle 90% of the states at the Fermi level have gaps of 0.041 to 0.051 meV, a spread of 22% of their mean. With a transition under 1 K, that spread is unsure, and isn't among the values.", "With an eighth of the points on the mesh for the Fermi surface, λ comes out within 1%, and the transition within 0.1 K. The full mesh's density of states is within 3% of the converged one. The phonons' own mesh wasn't refined. The phonons were calculated directly at none of the wavevectors that would double the primitive cell, so an instability there could be missed."]}, "run_times": {"this_property": ["r²SCAN single point, 2 runs (5 atoms): 6 s (75 k-points) and 17 s (800 k-points) on 4 vCPUs (Intel Xeon).", "r²SCAN relaxation (5 atoms, 256 k-points, 5 steps): 20 s on 4 vCPUs (Intel Xeon).", "r²SCAN relaxation (5 atoms, 800 k-points, 5 steps): 24 s on 16 vCPUs (Intel Xeon).", "r²SCAN DFPT electron–phonon coupling with its ground state, Boltzmann resistivity and Eliashberg equations (5 atoms, 243 k-points, 9-point q-mesh, 9,000-point fine k- and q-mesh): 40 min on 16 vCPUs (Intel Xeon).", "Together these used 11 vCPU-hours."]}}